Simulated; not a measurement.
{"formula": "AgPaS3", "space_group": "Pmc2_1", "property": "optical response and colour of a metal", "method": {"name": "r²SCAN", "program": "dft", "known_error": "In our tests on 21 metals, its reflectance near 633 nm missed the measured one by 4 percentage points in the median, but by 19 to 28 in copper, TiN and AuAl₂, and in an earlier test by 38 in VN."}, "notes": ["The spectrum is that of independent particles, without local fields or spin–orbit coupling. The free electrons' damping isn't calculated, but taken as 0.1 eV. The transitions between bands are smeared by 0.1 eV, and their lifetimes, which would smooth peaks and dips, are left out.", "A reflectance is a flat surface's at normal incidence, and the colour is that of its mirror reflection in daylight. They and ε are means over polarisations. The film is free-standing and has that mean ε, and the sunlight is AM1.5G. The sphere is far smaller than the wavelength, and a value for a range is a mean over photon energy.", "r²SCAN puts the filled d bands of Ag too high, so any transitions from them begin too low, in a true metal by some tenths of an eV. Correlation, which makes the electrons of a narrow f band heavier, is left out, so the real plasma energies are probably lower. r²SCAN misplaces the f levels of Pa, so the transitions from or to them are unreliable.", "The remaining notes are on the crystal's structure and ground state.", "Few compounds of Pa have been made, so a missing competing phase is likelier than usual.", "r²SCAN puts Cu's and Ag's filled d levels too high, so such a compound's gap is typically 0.6 to 1.1 eV too narrow, and can close."], "caution": "Some of these results are doubtful; see the notes after them.", "values": {"unscreened_plasma_energy_of_free_electrons_eV": null, "polarisation_of_plasmon_and_onset": "none, as they are those of the mean ε", "lowest_plasmon_eV": null, "interband_onset_eV": 0.43, "reflectance_percent": {"450 nm": 32, "550 nm": 37, "633 nm": 38, "650 nm": 39}, "permittivity_at_633_nm": {"ε1": 6.5, "ε2": 11}, "interband_ε2": {"0.5 eV": 1.9, "0.75 eV": 4.9, "1 eV": 9.0, "1.25 eV": 12, "1.5 eV": 13, "2 eV": 10, "3 eV": 6.7, "5 eV": 7.3}, "colour_CIELAB": {"L*": 67, "a*": -2, "b*": 6, "C*": 6}, "sunlight_absorbed_by_an_opaque_piece_percent": 61, "daylight_through_a_10_nm_film_percent": 39, "width_of_hyperbolic_range_eV": 0.0, "absorption_of_a_small_sphere_in_water_um2_per_um3": {"400 to 700 nm": 16, "700 to 1350 nm": 4.1}, "mean_interband_ε2_from_800_to_2500_nm": 8.6}, "structure": {"cell": {"a": 3.928, "b": 8.344, "c": 6.695}, "sites": [["Ag", "2a", 0, 0.1366, 0], ["Pa", "2b", 0.5, 0.3716, 0.4449], ["S", "2a", 0, 0.1514, 0.3865], ["S", "2a", 0, 0.4663, 0.1406], ["S", "2b", 0.5, 0.2691, 0.808]], "relaxed_in": "r²SCAN", "starting_structure": "a calculated one from the Alexandria database"}, "ground_state": {"method": "r²SCAN", "program": "dft", "energy_above_hull_meV_per_atom": 103, "magnetic_order": "none"}, "notes_on_the_results": {"notes": ["In this method it is a semimetal, whose few free carriers depend on how the Fermi level is smeared. Their plasma energy comes out about 0.2 eV (0.1 along a, 0.2 along b and 0.2 along c), which is too rough to count as a value, and the plasmon gets none either.", "Up to 8 eV, the mean ε₂ of the transitions between bands has local peaks of 13 at 1.6 eV and 7.5 at 4.9 eV. It first reaches 1 at 0.43 eV.", "At 633 nm, depending on the polarisation, it reflects 39% along a, 39% along b and 36% along c, a contrast of 4 points by the unrounded values.", "Between 0.5 and 5 eV, a small sphere of it in water absorbs with its most prominent peak at 3.61 eV, where its cross-section for each volume is 29 μm² per μm³ and ε is 2.1 + 6.1i for the polarisation that absorbs most. By 5 eV that cross-section has risen further, to 37. The sphere's plasmon needs ε₁ near −3.5 and a small ε₂.", "The remaining notes are on the crystal's structure and ground state.", "The crystal lies 103 meV per atom above another structure of this formula, one from our own calculations in space group Cmcm."]}, "run_times": {"this_property": ["r²SCAN single point with independent-particle optics (10 atoms, 280 k-points, 140-point k-mesh for the optics, 138 bands, k·p interpolation between the k-points): 58 s on 4 vCPUs (AMD EPYC)."]}}